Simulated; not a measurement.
{"material": "Y₀.₅Bi₀.₅ScO₃/Sr₀.₅Ca₀.₅Zr₀.₅Ti₀.₅O₃ on Sr₀.₅Ca₀.₅Zr₀.₅Ti₀.₅O₃(001)", "family": "junctions of perovskite oxides", "design": {"substrate": "Sr0.5Ca0.5Zr0.5Ti0.5O3", "face": "001", "first": "Y0.5Bi0.5ScO3", "second": "Sr0.5Ca0.5Zr0.5Ti0.5O3"}, "junction": "Y₀.₅Bi₀.₅ScO₃/Sr₀.₅Ca₀.₅Zr₀.₅Ti₀.₅O₃ on Sr₀.₅Ca₀.₅Zr₀.₅Ti₀.₅O₃(001)", "structure": "perovskite", "substrate": "Sr₀.₅Ca₀.₅Zr₀.₅Ti₀.₅O₃", "face": "(001)", "method": {"program": "dft", "version": "0.2.0 for most permittivities and relaxations of superlattices", "settings": "PAW at 520 eV. Each layer is relaxed in r²SCAN as a strained bulk crystal. Its band edges are those of a dielectric-dependent hybrid, which is PBE0 with its share of exact exchange set once to the inverse of the layer's electronic permittivity in r²SCAN. r²SCAN adds the shifts from a finer k-mesh and from spin–orbit coupling. The potentials at the atoms of an r²SCAN superlattice line up the two layers, whose middles are held while the interfaces relax, and the barriers are the mean of its two interfaces'."}, "check_against_measurements": {"summary": "The barrier for holes was compared with five measured junctions (Schafranek et al., 2011; Treske et al., 2015; Baniecki et al., 2017; Kim et al., 2019; Hoffmann et al., 2026), which are too few for a verdict. Two of the five are photoemission values that their authors think 0.3 and 0.4 eV too small, and two more junctions were left out since laboratories disagree. Its mean error was 0.58 eV in a value, more than the measured values' mean size of 0.34 eV, and 0.43 eV in a change between two junctions, which beats predicting no change (0.73 eV) only through one of the five. Two barriers calculated as 1.1 eV were measured as 0.16 and 0.30 eV, and one calculated as −0.54 eV as 0.15 eV. HSE06, which hadn't been chosen beforehand, did better on the same five, with 0.37 eV in a value and 0.16 eV in a change. The barrier for electrons did worse than predicting no change, with a mean error of 1.2 eV on six junctions, whose values were derived from valence offsets and gaps, or from tunnelling fits that their authors call underestimates (Kim et al., 2017 and 2019; Cho et al., 2021). Alloys and the gaps are unchecked.", "properties": {"barrier for holes": {"bar": "missed, with too few cases, an error in a change of 0.43 eV, against a bar of 0.35 and 0.73 for predicting no change, and an error in a value of 0.58 eV, against a bar of 0.17", "least_change_taken_as_resolved": "0.75 eV"}}, "failed": {"barrier for electrons": "an error in a change of 0.83 eV, against a bar of 0.13 and 0.27 for predicting no change"}}, "warnings": "An alloy is one small ordered cell, the interfaces are undoped, and the atoms don't vibrate. Whether a layer could be grown, or would relax its strain, separate or take another structure, is untested. Each bulk layer keeps a centre of inversion, so a ferroelectric is calculated unpolarised. The superlattice's free planes can polarise. In five junctions with a titanate, barring their moves in the plane changed the r²SCAN line-up by up to 0.05 eV. Relaxed in the DFT code's r²SCAN, eleven alloys' lattice constants lay from 0.1% below to 0.8% above the interpolated ones, so an alloy's strains can be out by that much. Two B cations in equal amounts are in rock-salt order, whose gap may be far from a random alloy's. The layers share an AO plane at one interface and a BO₂ plane at the other, and the barriers are the mean of the two. Those planes leave no charge even where the cations' valences differ, so any electron gas is left out.", "definitions": "The barrier for electrons is the second layer's conduction edge less the first's, and that for holes is the first's valence edge less the second's. Of the four methods, the last is the result, and the only one that the check against measurements speaks of. The substrate only sets the lattice in the plane. Strain is positive under tension, against a lattice that in an alloy is interpolated linearly between calculated ones.", "barriers_from_the_first_layer_into_the_second_eV": {"r²SCAN": {"electrons": -1.424, "holes": 0.939}, "HSE06": {"electrons": -1.315, "holes": 1.177}, "dielectric-dependent hybrid": {"electrons": -1.288, "holes": 1.193}, "that hybrid with spin–orbit coupling": {"electrons": -0.694, "holes": 1.192}}, "calculated_alignment": "staggered (type II)", "layers": [{"material": "Y₀.₅Bi₀.₅ScO₃", "is_an_ordered_model_of_an_alloy": true, "strains_along_the_cell_vectors_in_the_plane_percent": [-0.6, -0.6], "principal_strains_in_the_plane_percent": [-0.6, -0.6], "strain_along_the_growth_percent": 0.5, "mean_bonds_A": {"Sc–O": 2.105}, "mean_B_O_B_angles_degrees": {"in the plane": 142.2, "across the plane": 140.6}, "electronic_permittivity_r2scan": 5.16, "share_of_exact_exchange": 0.194, "orbitals_of_the_edges_r2scan": {"valence": {"O 2p": 0.819, "Bi 6s": 0.175}, "conduction": {"O 2s": 0.055, "O 2p": 0.094, "Sc 4s": 0.006, "Sc 3d": 0.367, "Y 4d": 0.117, "Bi 6p": 0.357}}, "gap_eV": {"r²SCAN": 3.724, "HSE06": 4.496, "dielectric-dependent hybrid": 4.789, "that hybrid with spin–orbit coupling": 4.195}, "structure_before_relaxing_A": {"symbols": ["O", "O", "O", "O", "O", "O", "O", "O", "O", "O", "O", "O", "Sc", "Sc", "Sc", "Sc", "Y", "Bi", "Y", "Bi"], "cell": [[5.602, 0.0, 0.0], [0.0, 5.602, 0.0], [0.0, 0.0, 7.998988]], "positions": [[1.26045, 1.54055, -0.199987], [4.06145, 1.26045, 0.199987], [1.54055, 4.34155, -0.199987], [4.34155, 4.06145, 0.199987], [0.280082, 0.0, 1.999747], [2.520918, 2.801, 1.999747], [1.26045, 1.54055, 4.199481], [4.06145, 1.26045, 3.799507], [1.54055, 4.34155, 4.199481], [4.34155, 4.06145, 3.799507], [-0.280082, 0.0, 5.999241], [3.081082, 2.801, 5.999241], [0.0, 0.0, 0.0], [2.801, 2.801, 0.0], [0.0, 0.0, 3.999494], [2.801, 2.801, 3.999494], [2.801, 0.0, 1.999747], [0.0, 2.801, 1.999747], [2.801, 0.0, 5.999241], [0.0, 2.801, 5.999241]]}, "structure_after_relaxing_A": {"symbols": ["O", "O", "O", "O", "O", "O", "O", "O", "O", "O", "O", "O", "Sc", "Sc", "Sc", "Sc", "Y", "Bi", "Y", "Bi"], "cell": [[5.602, 0.0, 0.0], [0.0, 5.602, 0.0], [0.0, 0.0, 8.009675]], "positions": [[1.118953, 1.681202, 7.475872], [3.84215, 1.056748, 0.478681], [1.75985, 4.545252, 7.530995], [4.483047, 3.920798, 0.533804], [0.704327, 0.168106, 2.002419], [2.156202, 3.097355, 2.002419], [1.118953, 1.681202, 4.538641], [3.84215, 1.056748, 3.526157], [1.75985, 4.545252, 4.483518], [4.483047, 3.920798, 3.471034], [4.897673, -0.168106, 6.007256], [3.445798, 2.504645, 6.007256], [0.0, 0.0, -0.0], [2.801, 2.801, -0.0], [0.0, 0.0, 4.004838], [2.801, 2.801, 4.004838], [2.873527, -0.289593, 2.002419], [-0.08152, 2.579022, 2.002419], [2.728473, 0.289593, 6.007256], [0.08152, 3.022978, 6.007256]]}}, {"material": "Sr₀.₅Ca₀.₅Zr₀.₅Ti₀.₅O₃", "is_an_ordered_model_of_an_alloy": true, "strains_along_the_cell_vectors_in_the_plane_percent": [0.0, 0.0], "principal_strains_in_the_plane_percent": [0.0, 0.0], "strain_along_the_growth_percent": 0.35, "mean_bonds_A": {"Zr–O": 2.089, "Ti–O": 1.97}, "mean_B_O_B_angles_degrees": {"in the plane": 155.5, "across the plane": 156.1}, "electronic_permittivity_r2scan": 4.86, "share_of_exact_exchange": 0.206, "orbitals_of_the_edges_r2scan": {"valence": {"O 2p": 0.989}, "conduction": {"O 2p": 0.034, "Zr 4d": 0.273, "Ti 3d": 0.691}}, "gap_eV": {"r²SCAN": 3.239, "HSE06": 4.358, "dielectric-dependent hybrid": 4.695, "that hybrid with spin–orbit coupling": 4.692}, "structure_before_relaxing_A": {"symbols": ["O", "O", "O", "O", "O", "O", "O", "O", "O", "O", "O", "O", "Zr", "Ti", "Ti", "Zr", "Sr", "Ca", "Sr", "Ca"], "cell": [[5.602, 0.0, 0.0], [0.0, 5.602, 0.0], [0.0, 0.0, 7.923]], "positions": [[1.26045, 1.54055, -0.198061], [4.06145, 1.26045, 0.198061], [1.54055, 4.34155, -0.198061], [4.34155, 4.06145, 0.198061], [0.28012, 0.0, 1.98075], [2.52088, 2.801, 1.98075], [1.26045, 1.54055, 4.159561], [4.06145, 1.26045, 3.763439], [1.54055, 4.34155, 4.159561], [4.34155, 4.06145, 3.763439], [-0.28012, 0.0, 5.94225], [3.08112, 2.801, 5.94225], [0.0, 0.0, 0.0], [2.801, 2.801, 0.0], [0.0, 0.0, 3.9615], [2.801, 2.801, 3.9615], [2.801, 0.0, 1.98075], [0.0, 2.801, 1.98075], [2.801, 0.0, 5.94225], [0.0, 2.801, 5.94225]]}, "structure_after_relaxing_A": {"symbols": ["O", "O", "O", "O", "O", "O", "O", "O", "O", "O", "O", "O", "Zr", "Ti", "Ti", "Zr", "Sr", "Ca", "Sr", "Ca"], "cell": [[5.602, 0.0, 0.0], [0.0, 5.602, 0.0], [-0.01383, 0.014821, 7.950343]], "positions": [[1.201267, 1.68636, 7.574573], [3.938509, 1.226792, 0.193363], [1.649661, 4.390029, 7.75698], [4.386903, 3.930461, 0.37577], [0.331026, 0.235551, 2.048357], [2.365113, 2.761641, 1.927721], [1.112422, 1.60621, 4.344339], [4.024109, 1.147546, 3.788064], [1.564061, 4.469275, 4.162279], [4.475748, 4.010611, 3.606004], [5.257144, -0.22073, 5.901986], [3.223057, 2.855179, 6.022622], [-0.0, -0.0, -0.0], [2.801, 2.801, -0.0], [-0.006915, 0.00741, 3.975171], [2.794085, 2.80841, 3.975171], [2.83042, -0.141507, 1.984685], [-0.011405, 2.629741, 1.998369], [2.75775, 0.156328, 5.965658], [-0.002425, 2.98708, 5.951973]]}}], "superlattice": {"thicknesses_A": {"Sr₀.₅Ca₀.₅Zr₀.₅Ti₀.₅O₃": 21.9, "Y₀.₅Bi₀.₅ScO₃": 26.0}, "atoms_held": [1, 3, 6, 8, 11, 14, 17, 20, 23, 26, 29, 31, 34, 36, 39, 42, 45, 48, 51, 53, 56, 59, 63, 66, 70, 73, 76, 79, 82, 85, 89, 92, 95, 98, 102, 105, 108, 111, 115, 118], "structure_before_relaxing_A": {"symbols": ["O", "O", "O", "O", "O", "O", "O", "O", "O", "O", "O", "O", "O", "O", "O", "O", "O", "O", "O", "O", "O", "O", "O", "O", "O", "O", "O", "O", "O", "O", "O", "O", "O", "Zr", "Zr", "Zr", "Ti", "Ti", "Ti", "Ti", "Ti", "Zr", "Zr", "Zr", "Sr", "Sr", "Sr", "Ca", "Ca", "Ca", "Sr", "Sr", "Ca", "Ca", "Ca", "O", "O", "O", "O", "O", "O", "O", "O", "O", "O", "O", "O", "O", "O", "O", "O", "O", "O", "O", "O", "O", "O", "O", "O", "O", "O", "O", "O", "O", "O", "O", "O", "O", "O", "O", "O", "O", "O", "O", "Sc", "Sc", "Sc", "Sc", "Sc", "Sc", "Sc", "Sc", "Sc", "Sc", "Sc", "Sc", "Sc", "Y", "Y", "Y", "Bi", "Bi", "Bi", "Y", "Y", "Y", "Y", "Bi", "Bi", "Bi"], "cell": [[5.602, 0.0, 0.0], [0.0, 5.602, 0.0], [-0.038033, 0.040758, 47.894887]], "positions": [[1.177064, 1.712297, 47.519117], [1.201267, 1.68636, 7.574573], [1.187437, 1.701181, 15.524916], [3.924679, 1.241613, 8.143706], [3.910849, 1.256434, 16.094049], [1.625459, 4.415966, 47.701524], [1.649661, 4.390029, 7.75698], [1.635831, 4.40485, 15.707323], [4.373073, 3.945282, 8.326113], [4.359243, 3.960103, 16.276456], [0.331026, 0.235551, 2.048357], [0.317196, 0.250372, 9.9987], [0.303366, 0.265193, 17.949043], [2.365113, 2.761641, 1.927721], [2.351283, 2.776462, 9.878064], [2.337453, 2.791283, 17.828407], [1.112422, 1.60621, 4.344339], [1.098592, 1.621031, 12.294682], [1.084762, 1.635852, 20.245025], [4.024109, 1.147546, 3.788064], [4.010279, 1.162367, 11.738407], [3.996449, 1.177188, 19.68875], [1.564061, 4.469275, 4.162279], [1.550231, 4.484096, 12.112622], [1.536401, 4.498917, 20.062965], [4.475748, 4.010611, 3.606004], [4.461918, 4.025432, 11.556347], [4.448088, 4.040253, 19.50669], [5.257144, 5.38127, 5.901986], [5.243314, 5.396091, 13.852329], [3.223057, 2.855179, 6.022622], [3.209227, 2.87, 13.972965], [3.195397, 2.884821, 21.923308], [-0.0, 0.0, 0.0], [5.58817, 0.014821, 7.950343], [5.57434, 0.029642, 15.900686], [2.78717, 2.815821, 7.950343], [2.77334, 2.830642, 15.900686], [5.595085, 0.00741, 3.975171], [5.581255, 0.022231, 11.925514], [5.567425, 0.037052, 19.875857], [2.794085, 2.80841, 3.975171], [2.780255, 2.823231, 11.925514], [2.766425, 2.838052, 19.875857], [2.83042, 5.460493, 1.984685], [2.81659, 5.475314, 9.935028], [2.80276, 5.490135, 17.885371], [5.590595, 2.629741, 1.998369], [5.576765, 2.644562, 9.948712], [5.562935, 2.659383, 17.899055], [2.75775, 0.156328, 5.965658], [2.74392, 0.171149, 13.916001], [-0.002425, 2.98708, 5.951973], [5.585745, 3.001901, 13.902316], [5.571915, 3.016722, 21.852659], [1.080921, 1.72196, 23.332059], [1.080921, 1.72196, 31.341734], [1.080921, 1.72196, 39.351409], [3.804118, 1.097506, 24.344543], [3.804118, 1.097506, 32.354218], [3.804118, 1.097506, 40.363893], [3.84215, 1.056748, 0.478681], [1.721818, 4.58601, 23.387182], [1.721818, 4.58601, 31.396857], [1.721818, 4.58601, 39.406532], [4.445014, 3.961556, 24.399666], [4.445014, 3.961556, 32.409341], [4.445014, 3.961556, 40.419016], [4.483047, 3.920798, 0.533804], [0.666295, 0.208864, 25.868281], [0.666295, 0.208864, 33.877956], [0.666295, 0.208864, 41.887631], [2.11817, 3.138113, 25.868281], [2.11817, 3.138113, 33.877956], [2.11817, 3.138113, 41.887631], [1.080921, 1.72196, 28.404503], [1.080921, 1.72196, 36.414178], [1.080921, 1.72196, 44.423853], [3.804118, 1.097506, 27.392019], [3.804118, 1.097506, 35.401694], [3.804118, 1.097506, 43.411369], [1.721818, 4.58601, 28.34938], [1.721818, 4.58601, 36.359055], [1.721818, 4.58601, 44.36873], [4.445014, 3.961556, 27.336896], [4.445015, 3.961556, 35.346571], [4.445014, 3.961556, 43.356246], [4.85964, 5.474652, 21.863443], [4.85964, 5.474652, 29.873118], [4.85964, 5.474652, 37.882793], [4.85964, 5.474652, 45.892468], [3.407766, 2.545403, 29.873118], [3.407766, 2.545403, 37.882793], [3.407766, 2.545403, 45.892468], [5.563968, 0.040758, 23.865862], [5.563968, 0.040758, 31.875537], [5.563968, 0.040758, 39.885212], [2.762968, 2.841758, 23.865862], [2.762968, 2.841758, 31.875537], [2.762968, 2.841758, 39.885212], [2.801, 2.801, -0.0], [5.563968, 0.040758, 27.8707], [5.563968, 0.040758, 35.880375], [5.563968, 0.040758, 43.89005], [2.762968, 2.841758, 27.8707], [2.762968, 2.841758, 35.880375], [2.762968, 2.841758, 43.89005], [2.835495, 5.353165, 25.868281], [2.835495, 5.353165, 33.877956], [2.835495, 5.353165, 41.887631], [5.482448, 2.61978, 25.868281], [5.482448, 2.61978, 33.877956], [5.482448, 2.61978, 41.887631], [2.690441, 0.330351, 21.863443], [2.690441, 0.330351, 29.873118], [2.690441, 0.330351, 37.882793], [2.690441, 0.330351, 45.892468], [0.043487, 3.063736, 29.873118], [0.043487, 3.063736, 37.882793], [0.043487, 3.063736, 45.892468]]}, "structure_after_relaxing_A": {"symbols": ["O", "O", "O", "O", "O", "O", "O", "O", "O", "O", "O", "O", "O", "O", "O", "O", "O", "O", "O", "O", "O", "O", "O", "O", "O", "O", "O", "O", "O", "O", "O", "O", "O", "Zr", "Zr", "Zr", "Ti", "Ti", "Ti", "Ti", "Ti", "Zr", "Zr", "Zr", "Sr", "Sr", "Sr", "Ca", "Ca", "Ca", "Sr", "Sr", "Ca", "Ca", "Ca", "O", "O", "O", "O", "O", "O", "O", "O", "O", "O", "O", "O", "O", "O", "O", "O", "O", "O", "O", "O", "O", "O", "O", "O", "O", "O", "O", "O", "O", "O", "O", "O", "O", "O", "O", "O", "O", "O", "O", "Sc", "Sc", "Sc", "Sc", "Sc", "Sc", "Sc", "Sc", "Sc", "Sc", "Sc", "Sc", "Sc", "Y", "Y", "Y", "Bi", "Bi", "Bi", "Y", "Y", "Y", "Y", "Bi", "Bi", "Bi"], "cell": [[5.602, 0.0, 0.0], [0.0, 5.602, 0.0], [-0.038033, 0.040758, 47.894887]], "positions": [[1.136952, 1.646671, 47.327699], [1.201267, 1.68636, 7.574573], [1.192115, 1.701446, 15.544838], [3.924679, 1.241613, 8.143706], [3.9254, 1.275933, 16.132782], [1.731498, 4.562258, 47.4061], [1.649661, 4.390029, 7.75698], [1.633807, 4.401619, 15.685987], [4.373073, 3.945282, 8.326113], [4.348269, 3.968052, 16.2697], [0.356937, 0.221421, 2.044638], [0.317196, 0.250372, 9.9987], [0.349031, 0.223137, 17.958685], [2.289507, 2.83825, 1.982159], [2.351283, 2.776462, 9.878064], [2.309476, 2.850537, 17.854002], [1.095274, 1.612503, 4.35984], [1.098592, 1.621031, 12.294682], [1.183592, 1.574004, 20.320954], [4.028849, 1.171681, 3.763634], [4.010279, 1.162367, 11.738407], [4.045382, 1.18879, 19.573253], [1.539072, 4.47193, 4.216212], [1.550231, 4.484096, 12.112622], [1.641786, 4.5462, 20.317534], [4.449668, 4.034702, 3.643447], [4.461918, 4.025432, 11.556347], [4.53522, 4.005769, 19.482989], [5.238467, 5.395844, 5.910776], [5.243314, 5.396091, 13.852329], [3.223024, 2.848654, 6.03696], [3.209227, 2.87, 13.972965], [3.371216, 2.591142, 21.849557], [-0.039195, -0.049142, -0.009759], [5.58817, 0.014821, 7.950343], [5.573905, 0.015985, 15.923148], [2.78717, 2.815821, 7.950343], [2.760194, 2.836184, 15.90368], [5.591671, -0.01539, 3.986538], [5.581255, 0.022231, 11.925514], [5.509971, 0.064544, 19.940609], [2.771541, 2.799159, 3.985651], [2.780255, 2.823231, 11.925514], [2.810035, 2.885699, 19.897326], [2.818386, 5.428156, 2.019594], [2.81659, 5.475314, 9.935028], [2.791967, 5.494882, 17.886294], [5.588389, 2.579825, 2.15521], [5.576765, 2.644562, 9.948712], [5.541382, 2.619434, 17.846752], [2.757787, 0.160109, 5.979739], [2.74392, 0.171149, 13.916001], [-0.011962, 2.988623, 5.982702], [5.585745, 3.001901, 13.902316], [5.646604, 3.118837, 21.837315], [1.105718, 1.685165, 23.281194], [1.080921, 1.72196, 31.341734], [1.085359, 1.716552, 39.343773], [3.757842, 1.044001, 24.22018], [3.804118, 1.097506, 32.354218], [3.812427, 1.09448, 40.356456], [3.860215, 1.016696, 0.200276], [1.669358, 4.549612, 23.330502], [1.721818, 4.58601, 31.396857], [1.722686, 4.57873, 39.392891], [4.43494, 3.962166, 24.348012], [4.445014, 3.961556, 32.409341], [4.450099, 3.956866, 40.404411], [4.627951, 3.783152, 0.420059], [0.663363, 0.188719, 25.837844], [0.666295, 0.208864, 33.877956], [0.684719, 0.196885, 41.86595], [2.109135, 3.144672, 25.84565], [2.11817, 3.138113, 33.877956], [2.122436, 3.132432, 41.8681], [1.091628, 1.713265, 28.39935], [1.080921, 1.72196, 36.414178], [1.10589, 1.695704, 44.404119], [3.802891, 1.098952, 27.348534], [3.804118, 1.097506, 35.401694], [3.832476, 1.09126, 43.396566], [1.714403, 4.576442, 28.344575], [1.721818, 4.58601, 36.359055], [1.749221, 4.584074, 44.340348], [4.448193, 3.963066, 27.298374], [4.445015, 3.961556, 35.346571], [4.457453, 3.956173, 43.320768], [4.926407, 5.43296, 21.760524], [4.857163, 5.471942, 29.857528], [4.85964, 5.474652, 37.882793], [4.899074, 5.441548, 45.854977], [3.409784, 2.544245, 29.859842], [3.407766, 2.545403, 37.882793], [3.42066, 2.563377, 45.836687], [5.589865, 0.064849, 23.841603], [5.563968, 0.040758, 31.875537], [5.570523, 0.035093, 39.872161], [2.720082, 2.836716, 23.824928], [2.762968, 2.841758, 31.875537], [2.76498, 2.838691, 39.876247], [2.865743, 2.804891, -0.008683], [5.565292, 0.050681, 27.845879], [5.563968, 0.040758, 35.880375], [5.600226, 0.015936, 43.843488], [2.764772, 2.839695, 27.853268], [2.762968, 2.841758, 35.880375], [2.770757, 2.839953, 43.861128], [2.846544, 5.353812, 25.824857], [2.835495, 5.353165, 33.877956], [2.854623, 5.345331, 41.879719], [5.482309, 2.663428, 25.80989], [5.482448, 2.61978, 33.877956], [5.484301, 2.607265, 41.864786], [2.665328, 0.359012, 21.941381], [2.684783, 0.327889, 29.864844], [2.690441, 0.330351, 37.882793], [2.711439, 0.351385, 45.868575], [0.050434, 3.065415, 29.860903], [0.043487, 3.063736, 37.882793], [0.04606, 3.008195, 45.889743]]}}, "run_times": ["r²SCAN relaxation of a strained layer in the DFT code, 4 runs (20 atoms): 45 to 193 s each on 16 vCPUs (AMD EPYC, Intel Xeon).", "r²SCAN bands and permittivity of a strained layer in the DFT code, 2 runs (20 atoms): 77 to 79 s each on 16 vCPUs (AMD EPYC).", "r²SCAN, HSE06, dielectric-dependent hybrid and spin–orbit levels of a strained layer in the DFT code, 2 runs (20 atoms): 132 to 140 s each on 16 vCPUs (AMD EPYC).", "r²SCAN relaxation of the superlattice (120 atoms): 226 s on 16 vCPUs (AMD EPYC)."]}